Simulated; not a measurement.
{"formula": "SrTb2O4", "space_group": "Pnma", "property": "dielectric response", "method": {"name": "r²SCAN perturbation theory, at 0 K", "program": "our DFT code", "known_error": "In our tests against measurements, in r²SCAN, electronic permittivities of main-group and closed-shell compounds were typically 4% too high (65 crystals), and static ones from 20 to 40 were 16% off (20, mostly measured at room temperature); in oxides with 4f in the core, three electronic ones were within 7% and four static ones under 30 were 1 to 22% off."}, "notes": ["The indices and the reflectance, at normal incidence, hold well below the gap and above the vibrations, and the polarisability is by Clausius and Mossotti's relation. A single permittivity is a mean over directions, and the single index and the reflectance follow from the mean electronic permittivity. The principal indices are listed lowest first, and the birefringence is their spread.", "Tensors have x along a and y in the plane of a and b, and a Born tensor is that of the atom at its site's listed position, with a row for each direction of the field. An element's sites are numbered in the structure's order.", "The listed frequencies are harmonic, at Γ and transverse, with each degenerate set given once. Stability away from Γ wasn't calculated.", "The remaining notes are on the crystal's structure and ground state.", "Tb is calculated as trivalent, with its 4f electrons held in the core, so their moment and levels are left out. Its PAW file is pslibrary's, regenerated with an added f projector that was set by agreement with VASP.", "Tb's filled 4f level can really lie above the anions' bands, and narrow the gap greatly.", "The gap in r²SCAN is usually too narrow, unless a real 4f level lies inside it."], "structure": {"cell": {"a": 10.082, "b": 3.433, "c": 11.969}, "sites": [["Sr", "4c", 0.2486, 0.25, 0.1494], ["Tb", "4c", 0.0799, 0.25, 0.3885], ["Tb", "4c", 0.0756, 0.25, 0.8885], ["O", "4c", 0.0734, 0.25, 0.5784], ["O", "4c", 0.287, 0.25, 0.8229], ["O", "4c", 0.3722, 0.25, 0.5191], ["O", "4c", 0.4878, 0.25, 0.2837]], "relaxed_in": "r²SCAN", "starting_structure": "a measured one from the Crystallography Open Database"}, "values": {"static_permittivity": 20.1, "electronic_permittivity": 3.94, "ionic_permittivity": 16.2, "refractive_index": 1.98, "principal_refractive_indices": [1.958, 1.984, 2.01], "birefringence": 0.052, "reflectance_below_the_gap": 0.109, "electronic_polarisability_Å3_per_formula_unit": 12.2, "static_permittivity_tensor": [[23.9, 0, 0], [0, 19.1, 0], [0, 0, 17.4]], "electronic_permittivity_tensor": [[3.83, 0, 0], [0, 4.04, 0], [0, 0, 3.94]], "born_charges_e": [{"site": "Sr", "mean": 2.48, "tensor": [[2.59, 0, 0.05], [0, 2.38, 0], [0.03, 0, 2.46]]}, {"site": "Tb1", "mean": 3.84, "tensor": [[3.48, 0, -0.19], [0, 4.0, 0], [-0.08, 0, 4.05]]}, {"site": "Tb2", "mean": 3.79, "tensor": [[3.55, 0, -0.22], [0, 4.24, 0], [-0.11, 0, 3.59]]}, {"site": "O1", "mean": -2.51, "tensor": [[-2.36, 0, 0.02], [0, -2.68, 0], [0.13, 0, -2.48]]}, {"site": "O2", "mean": -2.54, "tensor": [[-2.91, 0, -0.04], [0, -2.67, 0], [-0.05, 0, -2.06]]}, {"site": "O3", "mean": -2.5, "tensor": [[-2.38, 0, 0.01], [0, -2.62, 0], [-0.04, 0, -2.5]]}, {"site": "O4", "mean": -2.56, "tensor": [[-1.98, 0, 0.43], [0, -2.65, 0], [0.59, 0, -3.05]]}], "infrared_active_frequencies_cm-1": [58, 74, 76, 92, 97, 103, 124, 131, 145, 163, 180, 186, 202, 220, 249, 268, 273, 274, 280, 282, 342, 346, 364, 408, 431, 438, 465, 469, 535, 543, 591, 599], "permittivity_that_each_adds": [1.93, 0.06, 0.02, 0.02, 0.06, 0.0, 0.5, 1.03, 0.89, 0.63, 0.01, 0.0, 0.0, 0.27, 4.72, 1.48, 2.87, 0.07, 0.13, 0.84, 0.02, 0.01, 0.0, 0.24, 0.13, 0.2, 0.0, 0.01, 0.0, 0.0, 0.0, 0.03], "other_optical_frequencies_cm-1": [59, 61, 73, 74, 80, 83, 87, 88, 91, 99, 104, 109, 112, 121, 141, 147, 162, 164, 179, 192, 196, 196, 234, 257, 269, 282, 288, 292, 304, 310, 310, 329, 339, 349, 363, 365, 378, 382, 410, 428, 428, 429, 430, 431, 473, 477, 553, 605, 616], "highest_polar_longitudinal_frequency_cm-1": 622}, "ground_state": {"method": "r²SCAN", "program": "our DFT code", "energy_above_hull_meV_per_atom": 0, "magnetic_order_without_4f_moments": "none"}, "notes_on_the_results": {"notes": ["Of the 16.2 that the ions add to the mean permittivity, 4.72 comes from the vibration at 249 cm⁻¹ (kinetic energy 88% O and 10% Tb), 2.87 from that at 273 cm⁻¹ (79% O and 21% Tb) and 1.93 from that at 58 cm⁻¹ (71% Tb and 24% O). The polar vibrations' mean frequency, weighted by what each adds and taken over inverse squares, is 133 cm⁻¹.", "The lowest optical vibration's kinetic energy is 71% Tb and 24% O, and the highest one's 96% O.", "The structure's symmetry forbids piezoelectricity."]}, "run_times": {"this_property": ["Our DFT code, r²SCAN DFPT Γ-point phonons, permittivity and Born charges with their ground state (28 atoms, 24 k-points, 128-point k-mesh for the field's response in a reduced basis): 21 min on 16 vCPUs (Intel Xeon)."]}}